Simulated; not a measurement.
{"formula": "Rb2In2B2P4O16(OH)2", "space_group": "P-1", "property": "band gap", "method": {"name": "HSE06, without phonons or spin–orbit coupling, but for the values that name the coupling", "program": "dft"}, "notes": ["Coordinates of k are in the reciprocal axes of the conventional cell."], "values": {"band_gap_eV": 6.26, "gap_type": "indirect, but nearly direct", "valence_top_at": "zone-boundary point k = (0, 0, 0.5)", "conduction_bottom_at": "Γ", "least_direct_gap_eV": 6.29, "least_direct_gap_at": "Γ", "band_gap_with_spin_orbit_eV": 6.26}, "structure": {"cell": {"a": 5.342, "b": 8.405, "c": 8.461, "alpha": 87.72, "beta": 80.11, "gamma": 86.92}, "sites": [["Rb", "2i", 0.2232, 0.3288, 0.1173], ["In", "2i", 0.2192, 0.8116, 0.2055], ["H", "2i", 0.0961, 0.8771, 0.5284], ["B", "2i", 0.3912, 0.7278, 0.5632], ["P", "2i", 0.284, 0.9345, 0.8092], ["P", "2i", 0.3087, 0.4186, 0.6943], ["O", "2i", 0.0363, 0.9844, 0.7453], ["O", "2i", 0.0633, 0.3602, 0.7906], ["O", "2i", 0.2197, 0.808, 0.4628], ["O", "2i", 0.2248, 0.818, 0.9532], ["O", "2i", 0.2508, 0.5979, 0.6566], ["O", "2i", 0.3729, 0.3304, 0.5334], ["O", "2i", 0.4264, 0.075, 0.8469], ["O", "2i", 0.4617, 0.841, 0.6728], ["O", "2i", 0.4697, 0.5991, 0.2132]], "relaxed_in": "r²SCAN", "starting_structure": "a measured one from the Crystallography Open Database"}, "ground_state": {"method": "r²SCAN", "program": "dft", "energy_above_hull_meV_per_atom": 0, "band_gap_eV": 5.07, "magnetic_order": "none"}, "notes_on_the_results": {"notes": ["Spin–orbit coupling doesn't change the gap in r²SCAN on this structure, and so is taken not to change HSE06's."], "on_the_method": {"known_error": "In our tests on 19 crystals other than halides to which it gave over 6 eV, HSE06 missed the measured gap, mostly an edge of absorption, by 0.65 eV on average, and was usually too narrow."}}, "run_times": {"this_property": ["HSE06 single point with band energies (30 atoms, 18 k-points, bands at 7 k-points): 36 s on 16 vCPUs (AMD EPYC).", "r²SCAN+SOC single point with band energies (30 atoms, 32 k-points, with a search for the band edges over many further k-points): 46 s on 16 vCPUs (AMD EPYC).", "Together these used 22 vCPU-minutes.", "Of these, the runs added for a study of the band edges with spin–orbit coupling (methods run: r²SCAN+SOC) used 12 vCPU-minutes.", "A calculation may also rest on runs that weren't added for it."]}}